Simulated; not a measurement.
{"formula": "B4C", "space_group": "Cm", "property": "Seebeck coefficient against doping and temperature", "of": {"carriers": "holes"}, "method": {"name": "Boltzmann equation at a constant relaxation time, on HSE06's bands with spin–orbit coupling, as our own script fitted them to its levels and r²SCAN's", "program": "The DFT code and BoltzTraP2 26.3.1", "known_error": "In our only tests with gaps over 1 eV in r²SCAN, on three oxides and TiCoSb, whose gaps reach 2.2 eV, it fell short of all 14 measured coefficients, typically by a third."}, "notes": ["BoltzTraP2 interpolated the bands from 646 k-points that symmetry leaves distinct, and misses further points near the edges by about 1 meV.", "Each mass is that of one parabolic band with as many holes and the same conductivity or Seebeck coefficient.", "The values without an axis are for grains of all orientations side by side. In so low a symmetry the axes are the conductivity's principal ones, which are found anew at each doping and temperature.", "While one sign of carrier conducts, the coefficient depends on how the relaxation time changes with energy, and not on its length. The second set of values has scattering in proportion to the density of states, which in doped crystals missed measurements by more, nearly always falling short, and sometimes had the wrong sign.", "Doping only moves the Fermi level in the static crystal's bands, which is crude at 10²¹ per cm³. Phonon drag and polarons are left out, and whether the crystal can be so doped or so heated isn't calculated.", "The remaining notes are on the crystal's structure and ground state.", "The gap in r²SCAN is typically 20 to 30% too narrow, by our tests."], "values": {"net_doping_per_cm3": [1e+18, 1e+19, 1e+20, 1e+21], "seebeck_coefficient_microvolt_per_K": {"300 K": [433, 240, 84, 58], "600 K": [527, 331, 154, 98], "900 K": [603, 406, 226, 132]}, "seebeck_coefficient_with_scattering_by_density_of_states_microvolt_per_K": {"300 K": [384, 196, 56, -30], "600 K": [473, 277, 102, -26], "900 K": [524, 327, 140, -4]}, "seebeck_coefficient_by_axis_microvolt_per_K": {"best conducting": {"300 K": [433, 240, 83, 64], "600 K": [525, 329, 152, 104], "900 K": [602, 406, 226, 136]}, "second": {"300 K": [434, 241, 86, 51], "600 K": [530, 334, 157, 94], "900 K": [606, 409, 228, 131]}, "third": {"300 K": [434, 241, 83, 50], "600 K": [526, 330, 151, 88], "900 K": [598, 401, 219, 122]}}, "conductivity_over_relaxation_time_1e18_per_ohm_m_s": {"300 K": [0.05, 0.5, 4.8, 38], "600 K": [0.048, 0.48, 4.7, 37], "900 K": [0.045, 0.45, 4.3, 34]}, "conductivity_over_relaxation_time_by_axis_1e18_per_ohm_m_s": {"best conducting": {"300 K": [0.079, 0.78, 7.5, 61], "600 K": [0.075, 0.75, 7.2, 58], "900 K": [0.07, 0.7, 6.7, 54]}, "second": {"300 K": [0.05, 0.5, 4.8, 39], "600 K": [0.049, 0.49, 4.8, 38], "900 K": [0.046, 0.46, 4.5, 36]}, "third": {"300 K": [0.022, 0.22, 2.1, 14], "600 K": [0.021, 0.21, 2.0, 14], "900 K": [0.02, 0.2, 1.9, 13]}}, "fermi_level_below_the_valence_band_top_eV": {"300 K": [-0.06, 0.0, 0.12, 0.41], "600 K": [-0.19, -0.06, 0.1, 0.38], "900 K": [-0.33, -0.15, 0.05, 0.35]}, "conductivity_mass_in_electron_masses": {"300 K": [0.56, 0.56, 0.58, 0.74], "600 K": [0.58, 0.58, 0.6, 0.77], "900 K": [0.62, 0.63, 0.65, 0.82]}, "seebeck_mass_in_electron_masses": {"300 K": [0.63, 0.63, 0.63, 2.0], "600 K": [0.65, 0.65, 0.68, 1.8], "900 K": [0.78, 0.78, 0.86, 1.7]}, "highest_power_factor_over_relaxation_time_1e10_W_per_m_K2_s": {"300 K": 13, "600 K": 35, "900 K": 60}, "doping_at_that_power_factor_per_cm3": {"300 K": 1e+21, "600 K": 1e+21, "900 K": 1e+21}, "seebeck_coefficient_at_that_power_factor_microvolt_per_K": {"300 K": 58, "600 K": 98, "900 K": 132}, "with_a_coefficient_of_at_least_100_microvolt_per_K": {"highest_power_factor_over_relaxation_time_1e10_W_per_m_K2_s": {"300 K": 3.7, "600 K": 31}, "doping_at_that_power_factor_per_cm3": {"300 K": 4e+19, "600 K": 8e+20}, "seebeck_coefficient_at_that_power_factor_microvolt_per_K": {"300 K": 130, "600 K": 100}}, "gap_of_these_bands_eV": 3.8}, "structure": {"cell": {"a": 8.753, "b": 5.594, "c": 5.045, "beta": 118.8}, "sites": [["B", "2a", 0, 0, 0], ["B", "2a", 0.1852, 0, 0.6568], ["B", "2a", 0.3834, 0, 0.6312], ["B", "2a", 0.6939, 0, 0.8083], ["B", "4b", 0.0249, 0.1625, 0.324], ["B", "4b", 0.1327, 0.2568, 0.1185], ["B", "4b", 0.2509, 0.2543, 0.5141], ["B", "4b", 0.3566, 0.161, 0.304], ["C", "2a", 0.1965, 0, 0.9944], ["C", "2a", 0.5729, 0, 0.9232], ["C", "2a", 0.8177, 0, 0.701]], "relaxed_in": "r²SCAN", "starting_structure": "a calculated one from the Alexandria database"}, "ground_state": {"method": "r²SCAN", "program": "dft", "energy_above_hull_meV_per_atom": 0, "magnetic_order": "none"}, "notes_on_the_results": {"notes": ["The bands are r²SCAN's, corrected by a fit to HSE06's own levels at 68 k-points. Near the edges the fit misses a point that is left out of it by about 6 meV, on average.", "The bands have a gap of 3.80 eV, against a gap of 3.22 eV in r²SCAN with spin–orbit coupling.", "Within 0.3 eV of their top, the valence bands have maxima at the zone-boundary point k = (1, 0, 0) (one valley). Here k is in the reciprocal axes of the conventional cell. Valleys with a barrier of under 15 meV between them count as one.", "The highest power factor is sought among the dopings of 10¹⁷ to 10²¹ per cm³ that give the coefficient the carriers' own sign, and leave the Fermi level within 0.5 eV of the gap. At 300, 600 and 900 K it is still rising at one of those limits. At 300 and 600 K its coefficient is under 100 μV/K in size, so the carriers' own conduction of heat would leave a poor thermoelectric."]}, "run_times": {"this_property": ["r²SCAN+SOC single point with band energies, 8 runs (15 atoms, 80 k-points): from 9 s (bands at 33 k-points) to 40 s (bands at 153 k-points) on 16 vCPUs (AMD EPYC), summing to 2.8 min.", "Gaussian-process model of a hybrid's correction to the bands, 3 runs: 3 to 4 s each on 4 vCPUs (AMD EPYC), summing to 10 s.", "HSE06+SOC single point with band energies, 2 runs (15 atoms, 60 k-points, light settings): 3.5 min (bands at 20 k-points) and 7.8 min (bands at 28 k-points) on 16 vCPUs (AMD EPYC).", "BoltzTraP2, band interpolation and Boltzmann transport (15 atoms, 12 bands, 646 irreducible k-points): 17 s on 4 vCPUs (AMD EPYC).", "BoltzTraP2, band interpolation and search for valleys (15 atoms, 12 bands, 646 irreducible k-points): 10 s on 4 vCPUs (AMD EPYC).", "Together these used 3.8 vCPU-hours."]}}